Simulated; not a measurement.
{"formula": "Sr2YTaO6", "space_group": "P2_1/c", "property": "point defect", "of": {"defect": "N on O's site", "site": ["O", "4e", 0.3502, 0.226, 0.0447]}, "method": {"name": "DD-RSH-CAM supercell at one k-point, with the atoms held where r²SCAN left them after a search in PBEsol, and corrected for its size", "program": "VASP 6.6.1, with our DFT code for the band gap and the permittivities, and pydefect 0.10.1 for the correction", "known_error": "Four deep acceptors' levels were 0.4 to 1.2 eV deeper than measured."}, "notes": ["The remaining notes are on the crystal's structure and ground state.", "In a wide-gap oxide of Ti, V, Nb, Ta, Mo or W, the gap in r²SCAN is typically 0 to 15% below the measured edge of absorption, by our tests."], "caution": "Some of these results are doubtful; see the notes after them.", "values": {"host_band_gap_eV": 6.89, "stable_charges": [3, 2, 0, -1], "further_charges_may_be_stable": true, "transition_levels": [{"charges": "+3/+2", "above_valence_band_eV": 2.11, "below_conduction_band_eV": 4.78}, {"charges": "+2/0", "above_valence_band_eV": 2.91, "below_conduction_band_eV": 3.98}, {"charges": "0/-1", "above_valence_band_eV": 3.27, "below_conduction_band_eV": 3.63}]}, "structure": {"cell": {"a": 5.808, "b": 5.883, "c": 10.069, "beta": 125.03}, "sites": [["Sr", "4e", 0.258, 0.0362, 0.7497], ["Y", "2a", 0, 0, 0], ["Ta", "2d", 0.5, 0, 0.5], ["O", "4e", 0.1848, 0.0237, 0.2655], ["O", "4e", 0.2678, 0.6973, 0.041], ["O", "4e", 0.3502, 0.226, 0.0447]], "relaxed_in": "r²SCAN", "starting_structure": "a measured one from the Crystallography Open Database"}, "ground_state": {"method": "r²SCAN", "program": "our DFT code", "energy_above_hull_meV_per_atom": 0, "magnetic_order": "none"}, "notes_on_the_results": {"notes": ["Charges from +3 to −1 were calculated, in a supercell of 80 atoms whose images lie 11.6 Å apart. There, at one mean-value k-point, away from Γ, VASP relaxed 19 defect structures with PBEsol, and then, with r²SCAN, the best at each charge that the defect held. A relaxation stops, often at its first step in the second functional, once it is predicted to gain under 4 meV more in the first or 8 meV in the second, and that gain is counted. One that runs out of steps may have up to 50 meV left. The size correction (after Kumagai and Oba) uses a static permittivity of 24 to 29 by axis. Of three sites it is on the one that is lowest at a charge of −1, by 0.01 and 0.05 eV in PBEsol. Its other charges were started only there, and on another site its levels may differ.", "VASP then ran DD-RSH-CAM on five of the defect's structures and on the perfect cell, with the atoms held. Those are the states that were stable in r²SCAN or might become so, and the hybrid hasn't tested any other charge. The valence-band top is the perfect cell's highest level, moved by r²SCAN's step from its k-point to the true top, and the gap of 6.9 eV is DD-RSH-CAM's by our DFT code. These values leave out spin–orbit coupling, which narrows the ground state's gap by 0.05 eV. DD-RSH-CAM's share of exact exchange falls from 100% at short range to 25% at long range, which is the inverse of the crystal's electronic permittivity, and is half way between at 0.3 Å. Where a band edge is made of d levels whose shell isn't full, DD-RSH-CAM's gap can be far too wide: by 1 to 3 eV in the monoxides from MnO to NiO (Liu et al., 2020, J. Phys.: Condens. Matter 32, 015502). In our tests it is 0.7 eV too wide in TiO₂, whose shell is empty, and in LiCoO₂, whose cobalt has no moment, it is 6.5 eV where HSE06 gives 4.2.", "As the Fermi level rises through the gap, the defect's charge goes from +3 to +2, then 0, then −1. (+3/+2) lies 2.11 eV above the valence-band top and 4.78 eV below the conduction-band bottom. (+2/0) lies 2.91 eV above the valence-band top and 3.98 eV below the conduction-band bottom. It takes more than one electron at once, but there the charge +1 lies 0.08 eV higher, so near that a negative U isn't shown. (0/−1) lies 3.27 eV above the valence-band top and 3.63 eV below the conduction-band bottom.", "Counting from the valence-band top, the study from r²SCAN's energies, in HSE06's gap of 5.5 eV, has (+3/+2) at 1.11 eV; (+2/0) at 1.84 eV; (0/−1) at 2.21 eV. That puts (+3/+2) 4.36 eV, (+2/0) 3.63 eV and (0/−1) 3.26 eV below HSE06's conduction-band bottom.", "At a charge of −1, it has 1 Ta at 1.90 Å, 1 Y at 2.24 Å and 1 Sr at 2.55 Å, where O had 1 Ta at 2.00 Å, 1 Y at 2.25 Å and 1 Sr at 2.54 Å. At a charge of 0, with one unpaired electron and 73% of the atoms' spin on one N, it has 1 Ta at 2.05 Å, 1 Y at 2.32 Å and 1 Sr at 2.60 Å, where O had 1 Ta at 2.00 Å, 1 Y at 2.25 Å and 1 Sr at 2.54 Å. At a charge of +2, with one unpaired electron and 65% of the atoms' spin on one N, it has 1 O at 1.39 Å and 1 Ta at 2.11 Å, where O had 1 Ta at 2.00 Å, 1 Y at 2.25 Å and 1 Sr at 2.54 Å (of which 1 Sr is now 3.49 Å away and 1 Y is now 2.50 Å away), and lies 0.9 Å off the site. At a charge of +3, it has 2 O at 1.47 to 1.51 Å and 1 Ta at 2.07 Å, where O had 1 Ta at 2.00 Å, 1 Y at 2.25 Å and 1 Sr at 2.54 Å (of which 1 Sr is now 3.94 Å away and 1 Y is now 2.70 Å away), and lies 1.3 Å off the site.", "At a charge of +3, DD-RSH-CAM leaves a force of 1.1 eV/Å, net of any in the perfect cell, on an atom, so that state might gain up to some tenths of an eV by relaxing.", "No charge more positive than +3 was calculated, though it may reach one, so a level may be missing. Only the nearest neighbours are listed, so longer bonds may be left out."]}, "run_times": {"this_property": ["Our DFT code, r²SCAN DFPT permittivity and Born charges with their ground state (20 atoms, 36 k-points, further k-points of its own for the field's response): 14 s on 16 vCPUs (Intel Xeon).", "Our DFT code, RPA@r²SCAN dielectric matrix at one q-point with its ground state (20 atoms, 2 k-points, 1,175 empty bands, 150 eV screening cutoff): 26 s on 16 vCPUs (AMD EPYC).", "Our DFT code, DD-RSH-CAM single point (20 atoms, 24 k-points): 73 s on 16 vCPUs (AMD EPYC).", "Our DFT code, DD-RSH-CAM's screened stand-in single point with band energies (20 atoms, 24 k-points, bands at 4 k-points): 2.2 min on 16 vCPUs (AMD EPYC).", "Our DFT code, r²SCAN single point (20 atoms, 36 k-points): 21 s on 4 vCPUs (Intel Xeon).", "Our DFT code, HSE06 single point with band energies (20 atoms, 24 k-points, bands at 4 k-points): 85 s on 16 vCPUs (AMD EPYC).", "Our DFT code, r²SCAN single point with band energies (20 atoms, 64 k-points, bands at 4 k-points): 37 s on 4 vCPUs (Intel Xeon).", "Our DFT code, r²SCAN DFPT Γ-point phonons, permittivity and Born charges with their ground state (20 atoms, 36 k-points, further k-points of its own for the field's response): 33 s on 16 vCPUs (AMD EPYC).", "pydefect, finite-size charge corrections, 25 runs: 1 to 3 s each on 4 vCPUs (AMD EPYC), summing to 51 s.", "Its runs, timed or not, include those on the perfect crystal, and the semilocal search for the defect's structures."]}}